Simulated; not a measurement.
{"formula": "KSb4F13", "space_group": "I-4", "property": "Pockels effect", "method": {"name": "r²SCAN perturbation theory for χ⁽²⁾, the Raman tensors, the Born charges and the vibrations at Γ, in a clamped cell at 0 K and at low optical frequency", "program": "The DFT code, with our own scripts for combining those by Veithen, Gonze and Ghosez's formula", "known_error": "In our tests on ten bulk crystals with gaps over 1.5 eV in r²SCAN, a main entry was typically 16% from the measured one and 0.6 to 1.3 times it, but three or four times off against films of AlN and GaN, and other entries were rougher."}, "notes": ["r is in Voigt's notation, with x, y and z along a, b and c. Symmetry gives the entries that aren't listed, and all change sign in the inverted crystal.", "Each largest value is over all polarisations of the light and directions of the field. The field's sense, which isn't given, is the one that makes r positive, and its parts' signs follow that.", "A field E changes the refractive index n by −n³rE/2.", "The values leave out spin–orbit coupling.", "The remaining notes are on the crystal's structure and ground state.", "The gap of a halide in r²SCAN is typically 25 to 35% too narrow, by our tests."], "values": {"largest_r_pm_per_V": 11.4, "largest_n3r_pm_per_V": 47.2, "largest_n3r_over_the_permittivity_along_the_field_pm_per_V": 2.58, "of_the_largest_r": {"light_polarised": "at θ = 90° from z and φ = −25° from x", "field": "along c", "electrons_part_pm_per_V": 0.02, "ions_part_pm_per_V": 11.4, "clamped_permittivity_along_the_field": 18.3, "vibrations_that_give_most": [{"frequency_cm-1": 53, "part_pm_per_V": 12.1, "kinetic_energy": "60% on Sb and 37% on F"}]}, "r_pm_per_V": {"r63": 8.75, "r13": -7.35, "r51": -5.38, "r41": -0.57}, "electrons_parts_pm_per_V": {"r63": -0.08, "r13": -0.13, "r51": -0.13, "r41": -0.08}, "ions_parts_pm_per_V": {"r63": 8.83, "r13": -7.22, "r51": -5.25, "r41": -0.49}, "refractive_indices_for_light_polarised": {"across c": 1.605, "along c": 1.611}}, "structure": {"cell": {"a": 9.551, "c": 6.371}, "sites": [["K", "2a", 0, 0, 0], ["Sb", "8g", 0.0241, 0.2979, 0.497], ["F", "2c", 0, 0.5, 0.25], ["F", "8g", 0.0709, 0.8501, 0.6633], ["F", "8g", 0.0846, 0.3675, 0.9032], ["F", "8g", 0.0959, 0.7701, 0.2713]], "relaxed_in": "r²SCAN", "starting_structure": "a calculated one from the Materials Project"}, "ground_state": {"method": "r²SCAN", "program": "dft", "energy_above_hull_meV_per_atom": 0, "magnetic_order": "none"}, "notes_on_the_results": {"notes": ["The electrons' response keeps r²SCAN's own gap, which is about 5.3 eV on its k-mesh, though a mesh can miss the band edges. The cell is clamped, as above its acoustic resonances, so the part that a piezoelectric strain adds is left out.", "An assumed error of 0.06 eV/Å² in the force constants could change the largest r by about 1.80 pm/V.", "The product n³r is largest for about the same light and field as r.", "The ratio of n³r to the clamped permittivity along the field is largest for about the same light and field as r."]}, "run_times": {"this_property": ["r²SCAN DFPT Raman tensors and χ⁽²⁾ with their ground state (18 atoms, 3×3×3 k-mesh, further k-points of its own for the field's response): 36 s on 16 vCPUs (AMD EPYC).", "r²SCAN DFPT Γ-point phonons, permittivity and Born charges with their ground state (18 atoms, 32 k-points, further k-points of its own for the field's response): 33 s on 16 vCPUs (AMD EPYC).", "Together these used 18 vCPU-minutes."]}}